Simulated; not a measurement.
{"fragment": "CH3", "formula": "CH3", "covered_by": "CH3*, 8 in the cell, or 7.4 a nm²", "face": "RuAl(100)", "about": "Part of a network of reactions for the thermal atomic layer deposition of RuAl on itself. The slab was cut from the crystal at rev-vdW-DF2's lattice (a = 2.993 Å), and is 8.8 Å thick, with its lowest 57% of atoms held and Al outermost. In rev-vdW-DF2 it had the lowest surface energy of 8 endings of 5 low-index faces that aren't polar, each in its smallest cell, at chemical potentials midway between those of the film's equilibria with its two neighbouring solids. In rev-vdW-DF2's tests of this slab with Cl, CO and an adatom, a finer k-mesh than the energies' moved an energy of adsorption by up to 0.02 eV (0.9%), a wider cell (where the site was the same) by 0.02 eV (0.9%), and more held layers by 0.02 eV (1.2%), where the percentages are of those energies' mean size.", "method": "Plane-wave PAW DFT in our DFT code. rev-vdW-DF2 made the structures and vibrations, from starts that learned potentials proposed, and r²SCAN+rVV10, optB88-vdW and RPBE are single points on those structures. optB88-vdW is close kin to rev-vdW-DF2, so their agreement shows little. RPBE has no dispersion, so it binds large fragments too weakly, to the slab and to each other. A star marks what is adsorbed. Energies are electronic, with no zero-point energy unless they say so. PET-MAD ran with D3 dispersion. The slab is Al48Ru36, with its lowest 48 atoms held, in a cell of 1.07 nm² by 25 Å, with a dipole correction. Its k-mesh is 2×2 shifted for structures and 3×3 for energies, which are extrapolated from a Gaussian smearing of 0.2 eV. Each energy had a search for lower electronic states. rev-vdW-DF2's also tested for a magnet, and the other methods have spin only where it found one. In a bond or a structure the slab's atoms are marked (s) and the layer's (l), and z is from the slab's highest atom under the layer alone. Atoms count as bonded within 1.22 times the sum of their covalent radii plus 0.1 Å, and hollows of different stacking aren't told apart. Wavenumbers are with the slab held still, so by the reduced mass the stretch of a bond to one of its atoms is too low, by up to about half where that atom is much the lighter. The layer is held still too, so the stretch of a heavy atom's bond to one of its light atoms can be several times too low. The layer's copies are spectators, and whatever the equation names is added to them. Every structure has that same count, which stay whole on the slab but are arranged anew, and its energy is taken against the layer alone, as its own search arranged it, which needn't be the lowest way. What is added can squeeze the spectators into the rest of a small cell, which can cost more than on a wide face at this coverage. Only a metal atom that is added, bare or in a complex, may bond to spectators, and not if one of its ligands is their like. Any other bond to one counts as another species, and so as another step. Whether such a layer would form, or last at a process's temperature, isn't tested here.", "the_layer_alone_in_rev-vdW-DF2": {"copies_by_their_bonds": {"C to 1 Al": 8}}, "known_errors": ["Against 9 binding energies of H, O and small molecules on Ru, Rh and Ir, derived from measurements, the mean absolute error was 0.33 eV (29% of the mean size) in rev-vdW-DF2, 0.49 (43%) in r²SCAN+rVV10, 0.33 (29%) in optB88-vdW and 0.29 (25%) in RPBE. In rev-vdW-DF2, all of them were too strong. RPBE's error is mostly that of NH₃ and two alkanes, which it binds too weakly or not at all. In rev-vdW-DF2, 7 differences between them of over 0.2 eV (0.61 on average) were 25% off, and 100% had the right sign. So rev-vdW-DF2 missed our pass mark (0.2 eV and 25%, with differences under 50% off and 85% right in sign). Trends between faces are barely tested. No measured case had a halogen, a precursor or a large ligand, or was on Mo or a compound.", "That check is of clean faces. Among spectators only two values were checked, water's binding among O on Ru and CO's barrier to burning among O on Rh (with 0.44 of a layer, against the measured 0.5), and the mean absolute error was 0.18 eV (20% of the mean size) in rev-vdW-DF2, 0.33 (37%) in r²SCAN+rVV10, 0.18 (21%) in optB88-vdW and 0.27 (30%) in RPBE. These are too few for a pass.", "A lower arrangement may exist. A fragment that is no step's reactant has seldom had such a start.", "Of 161 random states and tops on covered faces, a search twice as long from another seed found one lower by over 0.1 eV for 29 (18%), by 1.12 eV at most, and only a higher one for 25. It found one for 1 of the 2 that had none.", "In 14 random cases with no spin in the narrower cells, VASP's r²SCAN+rVV10 gave the saddles' heights over their two ends within 0.008 eV of this program's on average (1.0% of their mean size), and 0.04 eV at worst."], "search": "The learned potential PET-MAD relaxed 68 starts, and then 32 changes to the lowest. Some were set aside, as a spectator rose out of contact with the slab (6 starts); a spectator broke up (2 starts); it bonded to a spectator (2 starts). Another learned potential relaxed the lowest again. DFT relaxed 4 of the proposed structures.", "reaction": "CH3(g) → CH3*", "its_energy_eV": {"covered": {"rev-vdW-DF2": -1.5, "r²SCAN+rVV10": -1.33, "optB88-vdW": -1.51, "RPBE": -0.68, "range": "0.83 eV, 66% of their mean size (0.18 eV without RPBE)", "signs": "agree"}, "clean": {"rev-vdW-DF2": -2.35, "r²SCAN+rVV10": -2.12, "optB88-vdW": -2.38, "RPBE": -2.03}}, "rise_from_the_clean_face_eV": {"rev-vdW-DF2": 0.85, "r²SCAN+rVV10": 0.79, "optB88-vdW": 0.88, "RPBE": 1.36, "range": "0.57 eV, 59% of their mean size (0.09 eV without RPBE)", "signs": "agree"}, "in_rev-vdW-DF2": {"bonded": "C to 1 Al", "bonded_on_the_clean_face": "C to 1 Al", "bonds_to_the_slab_Å": {"C1–Al(s)": [2.0]}, "own_bonds_Å": {"C1–H2": 1.1, "C1–H3": 1.1, "C1–H4": 1.1}, "bader_charge_e": -0.71, "bader_charges_e": {"C1": -0.7, "H2": 0.0, "H3": 0.0, "H4": -0.01}, "work_function_eV": {"the_layer_alone": 5.18, "with_it": 5.28}, "to_the_nearest_spectators_Å": ["H2–H(l) 2.11", "H3–H(l) 2.16", "H3–H(l) 2.20"], "structure_Å": "C1 0.00 0.00 1.98; H2 -0.30 0.97 2.41; H3 -0.62 -0.77 2.46; H4 1.04 -0.18 2.29; Al(s) -0.17 0.03 -0.01; H(l) -0.77 3.02 2.32; H(l) 0.56 -2.53 2.03; H(l) -1.49 -2.79 2.56"}, "run_times": ["a search for a fragment's layers with the learned potential PET-MAD (140 atoms): 3,608 s on 16 vCPUs (AMD EPYC).", "anneals by molecular dynamics, and relaxations with a learned potential, and not DFT, 2 runs (116 to 120 atoms): 101 to 127 s each on one shared H100.", "relaxations with a learned potential, and not DFT, 3 runs (116 to 120 atoms): 1 to 3 s each on one shared H100.", "rev-vdW-DF2 relaxation of a slab in our DFT code, 13 runs (116 to 120 atoms): 62 to 383 s each on 16 vCPUs (AMD EPYC, Intel Xeon).", "rev-vdW-DF2 single point on a slab in our DFT code, with a search for lower electronic states, 4 runs (116 to 120 atoms): 18 to 377 s each on 16 vCPUs (AMD EPYC).", "a search for a fragment's poses with the learned potential PET-MAD (88 atoms): 96 s on 16 vCPUs (Intel Xeon).", "a search for a fragment's poses among spectators with the learned potential PET-MAD (120 atoms): 636 s on 16 vCPUs (AMD EPYC).", "r²SCAN+rVV10 single point on a slab in our DFT code, with a search for lower electronic states, 2 runs (116 to 120 atoms): 138 to 213 s each on 16 vCPUs (AMD EPYC).", "optB88-vdW single point on a slab in our DFT code, with a search for lower electronic states, 2 runs (116 to 120 atoms): 53 to 78 s each on 16 vCPUs (AMD EPYC, Intel Xeon).", "RPBE single point on a slab in our DFT code, with a search for lower electronic states, 2 runs (116 to 120 atoms): 50 to 78 s each on 16 vCPUs (AMD EPYC, Intel Xeon).", "rev-vdW-DF2 force constants of an adsorbate by finite differences in our DFT code (120 atoms): 372 s on 16 vCPUs (AMD EPYC)."]}